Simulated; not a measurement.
{"formula": "AmZn5", "space_group": "P6/mmm", "property": "orbital make-up of the electronic states", "method": {"name": "r²SCAN, with Löwdin's projections of the states", "program": "our DFT code", "known_error": "In our tests on 61 crystals, our DFT code and VASP agreed within 0.05 eV on a centre and 1 point on a share nine times in ten, but another choice of orbitals often changes a share by 10 to 60% of itself, and typically moves a centre by 0.1 eV, or by 0.3 for an early metal's d and 0.7 for a metal's p."}, "notes": ["Our DFT code projects the states on free atoms' orbitals, made orthogonal by Löwdin's method, and our own script averages over energy, so counts and shares are approximate.", "A shell's centre is the mean energy of the middle 80% of its filled states, over all its element's atoms, and its marks are the means around their 10% and 90% points. Its count includes its share of the bonds, so a formally empty shell has one too.", "In our tests against measurement (in arXiv:1505.05245 and arXiv:2007.11150), r²SCAN put the d states of Zn and Cd 1.6 to 3.2 eV too high.", "Energies are from the Fermi level, and states are counted down to −12 eV, or −17 for Am 6d and Zn 3d. A shell may have gaps between its marks, so its centre is a mean and needn't be a level. Weight in a distant band can pull a mark far out, and the centre too.", "In reality the 5f states of Am are much changed by spin–orbit coupling and by correlation, which are left out, so their figures are only a rough guide.", "Densities of states are of both spins, and are converged to about 5%, except beside narrow peaks and in dips. Those at the Fermi level are averaged over about 0.1 eV, so beside a steep edge they take in its tail.", "The d shell of Am is wide enough to take in part of the neighbours' states, so its weight in the filled states and at the Fermi level can be too high.", "The remaining notes are on the crystal's structure and ground state.", "Nearly all the compounds of Am from which the hull is built are copies of like elements' compounds, so a missing competing phase is likelier than usual.", "A partly filled 5f shell has several states in r²SCAN, and a calculation can end in one that is up to 0.1 eV per atom above the lowest, with another gap and another ranking of the magnetic orders. In our tests, r²SCAN's volumes for metals with moments on americium ran from 4 to 15% too large. In our tests against measurement, r²SCAN bound trivalent americium too weakly, by about 0.8 eV for each Am atom, and tetravalent by 0.4. So it can make americium divalent where it really isn't.", "The ground state's moments on americium are the spins alone, without the orbital moments that spin–orbit coupling brings. In trivalent americium, the usual kind, the orbital moment cancels the spin, so americium may really have no moment.", "DFT can miss strong correlation in the 5f bands of americium, so the real states at the Fermi level may be quite different.", "r²SCAN can give a metal moments that are too large, or that the real one lacks, and can choose the wrong order."], "caution": "Some of these results are doubtful; see the notes after them.", "structure": {"cell": {"a": 5.334, "c": 4.204}, "sites": [["Am", "1a", 0, 0, 0], ["Zn", "2c", "1/3", "2/3", 0], ["Zn", "3g", 0.5, 0, 0.5]], "relaxed_in": "r²SCAN", "starting_structure": "a guess, made by putting other elements into another crystal's structure, with its cell estimated from like compounds, by learned potentials and a fit to DFT's volumes"}, "values": {"filled_shells": {"Am 6d": {"electrons_per_atom": 3.2, "centre_eV": -2.75, "lower_mark_eV": -7.5, "upper_mark_eV": -0.4}, "Am 5f": {"electrons_per_atom": 6.8, "centre_eV": -0.6, "lower_mark_eV": -1.0, "upper_mark_eV": -0.3}, "Zn 3d": {"electrons_per_atom": 10.0, "centre_eV": -7.63, "lower_mark_eV": -8.3, "upper_mark_eV": -7.1}}, "states_at_the_fermi_level_per_eV_per_atom": 0.41, "mean_states_per_eV_per_atom_in_ranges_from_the_fermi_level": {"−1.5 to 0 eV": 1.08, "−0.3 to 0 eV": 0.62, "0 to 0.3 eV": 0.34, "0 to 1.5 eV": 0.31}, "shares_at_the_fermi_level_percent": {"Am 5f": 29, "Am 6d": 26, "Zn 3d": 1, "the rest": 44}, "states_at_the_fermi_level_per_eV_per_atom_of_its_element": {"Am 6d": 0.64, "Am 5f": 0.71, "Zn 3d": 0.007}}, "ground_state": {"method": "r²SCAN", "program": "our DFT code", "energy_above_hull_meV_per_atom": 0, "magnetic_order": "antiferromagnetic"}, "notes_on_the_results": {"notes": ["Within 1.5 eV of the Fermi level the density of states, per eV and atom and averaged over about 0.1 eV, is highest (3.00) at −0.60 eV. It stays above half of that from −0.78 to −0.43 eV. Within 1.5 eV of the Fermi level it is lowest (0.26) at +1.25 eV.", "The rest of the states lies in shells that aren't named, such as most elements' outer s, or in no orbital, as between the atoms. At the Fermi level it is so large that the named shells are a poor description. Most metals' empty p shells aren't projected on, so their neighbours' counts and shares take in part of that weight.", "The remaining notes are on the crystal's structure and ground state.", "A non-collinear magnetic order, of which none was calculated, is likely to be lower.", "In its magnetic order, a distortion strains the crystal by up to 0.5% and shifts atoms by up to 0.02 Å, which is averaged out in the structure that is given.", "Spin–orbit coupling takes the ground state's density of states at the Fermi level from 0.41 to 0.55 per eV per atom."]}, "run_times": {"this_property": ["Our DFT code, r²SCAN single point with density of states (12 atoms, 8×8×8 k-mesh, 15×15×15 k-mesh for the density of states, spin-polarised): 49 s on 16 vCPUs (AMD EPYC)."]}}